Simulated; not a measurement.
{"formula": "CeFe4Al8", "space_group": "I4/mmm", "property": "magnetocrystalline anisotropy and orbital moments", "method": {"name": "r²SCAN with spin–orbit coupling, in the projected form, by second variation, summed by tetrahedra, without the spins' canting", "program": "dft", "known_error": "On 20 ferromagnetic metals in our tests, given their measured structures and orders, it had the measured easy direction for 16 and the anisotropy constant within a factor of two for 10, but another order can reverse its sign. r²SCAN has no unique form for spins that can tilt. On 60 random magnets with small cells, in the DFT code but with smearing, older PAW data and coarser k-meshes, the spin–orbit part in its multicollinear form, which we trust less, differed from the projected form's by a median of 21%, and had the other sign for 6."}, "notes": ["The anisotropy is for 0 K, and includes the dipolar energy. We haven't tested the orbital moments against measurements.", "The remaining notes are on the crystal's structure and ground state.", "r²SCAN leaves the 4f electron of trivalent Ce at the Fermi level, which can make an insulator a metal. A partly filled 4f shell has several states in r²SCAN, and a calculation can end in one that is up to 0.1 eV per atom above the lowest.", "r²SCAN can give a metal moments that are too large, or that the real one lacks, and can choose the wrong order."], "structure": {"cell": {"a": 8.799, "c": 4.982}, "sites": [["Ce", "2a", 0, 0, 0], ["Fe", "8f", 0.25, 0.25, 0.25], ["Al", "8i", 0.3451, 0, 0], ["Al", "8j", 0.2769, 0.5, 0]], "relaxed_in": "r²SCAN", "starting_structure": "a calculated one from the Materials Project"}, "values": {"anisotropy_constant_MJ_per_m3": 0.98, "anisotropy_energy_meV_per_magnetic_atom": 0.3, "easy_axis": "c", "hard_axis": "[110]", "direction_is_clear_of_the_k_point_error": true, "orbital_moments_μB": {"spins along c": {"Ce": -0.093, "Fe": 0.07}, "spins along [1 −1 0]": {"Ce": -0.073, "Fe": 0.051}}}, "ground_state": {"method": "r²SCAN", "program": "dft", "energy_above_hull_meV_per_atom": 0, "magnetic_order": "ferrimagnetic"}, "notes_on_the_results": {"notes": ["In the calculated order, spins are parallel out to 2.49 Å, and opposed in all of the Fe–Fe pairs at 4.40 Å and in none at 4.98 Å. The real crystal's pattern can be another.", "Spin–orbit coupling is added to the collinear state by second variation. In r²SCAN the spin moments within atomic spheres are Ce 0.35; Fe 2.10 and −2.14 μB. The magnetic atoms are taken to be those of Fe.", "The easiest direction is c. Spins along [1 −1 0] cost 0.296 meV per magnetic atom more, and along [110], the hardest, 0.369. The barrier between the first two is K = 0.98 MJ/m³, to within about 0.02 from the k-points and how they are summed. The order has less symmetry than the crystal, and these directions are for one of its domains.", "In meV per magnetic atom, the energy along [1 −1 0] less that along c is made of +0.230 from spin–orbit coupling in second variation with smearing, +0.012 from removing the smearing and +0.054 from the dipolar fields between the atoms (without a sample's shape). Half the change in each element's spin–orbit energy is Ce +0.177, Fe +0.057, Al +0.002. That splits what two elements cause together equally between them, and would add up to the first part if second order were exact.", "Orbital moments are means over a site's atoms, projected on orthogonalised (Löwdin) atomic orbitals, in second variation, and positive where parallel to the atom's spin.", "The dipolar part is summed over the spin density of the run without spin–orbit coupling. It leaves out each atom's field on itself, taking an atom to be all the points that lie nearest to it.", "In its projected form, r²SCAN sees the spin density only along the direction that is being tested, so a tilt of the spins away from that direction has no exchange field. Symmetry lets the spins cant when they lie along some of these directions. The projected form leaves out the energy of that canting, which can exceed the whole anisotropy, and reverse its sign.", "The finest k-mesh has 2,592 points. The directions' energies are summed on it by tetrahedra, which have no smearing but converge more slowly with the k-mesh. The density, the spin and orbital moments and the elements' shares have a Gaussian smearing of 0.1 eV. The PAW data and the cutoff, of 561 eV, are the defaults of the DFT code."]}, "run_times": {"this_property": ["r²SCAN single point (13 atoms, 324 k-points, spin-polarised): 47 s on 4 vCPUs (Intel Xeon).", "NumPy and SciPy, dipolar sum over the spin density: 10 s on 4 vCPUs (Intel Xeon).", "r²SCAN single point with force-theorem magnetic anisotropy, continued from the converged state (13 atoms, 324 k-points, 2,592-point k-mesh for the non-self-consistent bands, spin-polarised): 7.6 min on 4 vCPUs (Intel Xeon).", "Together these used 34 vCPU-minutes."]}}